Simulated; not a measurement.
{"formula": "PbO", "space_group": "P2_12_12_1", "property": "spin–orbit splittings at the band edges", "method": {"name": "r²SCAN with spin–orbit coupling", "program": "dft", "known_error": "In our tests on 11 semiconductors with no atom heavier than tellurium, r²SCAN's split-off energies were typically 5% under the measured ones (in Carrier and Wei, arXiv:cond-mat/0403409), while its gaps are usually too narrow, and its spin splittings have had only one test against measurement (Sakano et al., arXiv:1205.3005)."}, "notes": ["The bands, and so the gap, were made self-consistent with spin–orbit coupling, with no atom moved.", "Coordinates of k are in the reciprocal axes of the conventional cell.", "The remaining notes are on the crystal's structure and ground state.", "The gap in r²SCAN is typically 20 to 30% too narrow, by our tests.", "With spin–orbit coupling a gap in r²SCAN is usually too narrow, so it needn't be nearer the real one than the gap without."], "caution": "The crystal's structure or ground state is in some doubt; see the notes after the results.", "structure": {"cell": {"a": 5.273, "b": 5.539, "c": 10.848}, "sites": [["Pb", "4a", 0.24, 0.0077, 0.0012], ["Pb", "4a", 0.2471, 0.4472, 0.7498], ["O", "4a", 0.1405, 0.9457, 0.2999], ["O", "4a", 0.1473, 0.3674, 0.551]], "relaxed_in": "r²SCAN", "starting_structure": "a calculated one from the Alexandria database"}, "values": {"r²SCAN_gap_without_the_coupling_eV": 2.3, "r²SCAN_gap_with_the_coupling_eV": 2.11, "valence_top_at": "near k = (0, 0.33, 0)", "conduction_bottom_at": "near k = (0.4, 0.42, 0)", "valence_spin_splitting_meV": 13, "conduction_spin_splitting_meV": 160}, "measured": ["Measured on PbO (phase not stated): band gap 2.8 eV.", "Measured on PbO (phase not stated): band gap 2.0 eV (indirect).", "Measured on PbO (tetragonal alpha-PbO (litharge), P4/nmm): band gap 1.8 eV (single crystal, reflectivity)."], "ground_state": {"method": "r²SCAN", "program": "dft", "energy_above_hull_meV_per_atom": 75, "magnetic_order": "none"}, "notes_on_the_results": {"notes": ["Without the coupling, neither edge is a threefold level that lies clear of the other bands, so no split-off energy is given.", "Spins at the valence edge: the band's two branches lie 13 meV apart. The edge lies 0.189 Å⁻¹ from the zone-boundary point k = (0, 0.5, 0), where time reversal makes them meet, and 135 meV higher than the band there. That is more than the splitting, so the edge has been moved by something else, and no linear coefficient describes it.", "Spins at the conduction edge: the band's two branches lie 164 meV apart. The edge lies 0.156 Å⁻¹ from the zone-boundary point k = (0.5, 0.5, 0), where time reversal makes them meet, and 125 meV lower than the band there. At that point the level is fourfold, or nearly, so no one linear coefficient describes it. In the directions that were tried, a step of 0.004 Å⁻¹ parts the two levels nearest the gap as an α of up to 0.65 eV Å would, which doesn't count.", "The remaining notes are on the crystal's structure and ground state.", "The crystal lies 75 meV per atom above another structure of this formula, a measured one (COD 9012701) in space group P4/nmm."]}, "run_times": {"this_property": ["r²SCAN+SOC single point with band energies (16 atoms, 36 k-points, with a search for the band edges over many further k-points): 50 s on 16 vCPUs (AMD EPYC)."]}}